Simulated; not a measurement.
{"formula": "CmTlPo2", "space_group": "R-3m", "property": "relaxed structure and formation energy", "method": {"name": "r²SCAN+rVV10", "program": "dft", "known_error": "On compounds of Pa to Cm in our tests, with or without rVV10, it missed over 50 measured formation enthalpies by 0.07 to 0.08 eV per atom and 147 volumes by 2.2% on average."}, "notes": ["DFT took every step of the relaxation. No distortion of lower symmetry was looked for, except any that an order of spins or orbitals brings, so the crystal may be unstable against one.", "The values with spin–orbit coupling rest on a further run, with no atom moved and the spins started along c. All the others leave it out. With Pa to Cm we haven't tested the coupling's effect on the formation energy against measurement, and it can differ much between functionals and between programs.", "The hull is built from a list of measured and predicted phases of these elements, in the same method. Most of those were relaxed by a learned potential and then loosely by DFT, which in a few left the potential's cell as it was.", "In our tests the cohesive energies of Th to Cm missed by up to 1 eV per atom.", "Without spin–orbit coupling, which lowers free atoms of Tl, Pb, Bi and Po, the cohesive energy is too high.", "The density takes Po's mass number as 209.", "The density takes Cm's mass number as 247.", "Our list of phases has no other structure of this formula, so none was compared.", "Nearly all the compounds of Cm and Po from which the hull is built are copies of like elements' compounds, so a missing competing phase is likelier than usual.", "Its gap is called direct or indirect in the zone of the magnetic cell, which is twice as large as the crystal's primitive cell and folds its bands.", "Its two gaps alone don't show whether spin–orbit coupling has inverted the bands.", "Without spin–orbit coupling, the gap in r²SCAN+rVV10 of a compound of Pb, Bi or Po can be far wider than the real one, as it is in PbTe and Bi₂Te₃.", "With spin–orbit coupling a gap in r²SCAN+rVV10 is usually too narrow, unless the bands are inverted, so it needn't be nearer the real one than the gap without.", "r²SCAN+rVV10 can choose the wrong magnetic order, or give one to a crystal that really has none."], "structure": {"cell": {"a": 4.575, "c": 24.656}, "sites": [["Cm", "3a", 0, 0, 0], ["Tl", "3b", 0, 0, 0.5], ["Po", "6c", 0, 0, 0.2587]], "relaxed_in": "r²SCAN+rVV10", "before_relaxation": {"source": "a guess, made by putting other elements into another crystal's structure, with its cell estimated from like compounds, by learned potentials and a fit to DFT's volumes", "space_group": "R-3m", "cell": {"a": 4.593, "c": 25.009}, "sites": [["Cm", "3a", 0, 0, 0], ["Tl", "3b", 0, 0, 0.5], ["Po", "6c", 0, 0, 0.2607]]}}, "values": {"formation_energy_eV_per_atom": -0.908, "energy_above_hull_meV_per_atom": 0, "cohesive_energy_eV_per_atom": 3.75, "band_gap_eV": 0.8, "gap_is_direct": false, "least_direct_gap_eV": 0.86, "density_g_per_cm3": 9.69, "volume_Å3_per_atom": 37.25, "magnetic_order": "antiferromagnetic", "kind_of_order_is_decided_in_this_method": true, "net_moment_μB_per_formula_unit": 0.0, "formation_energy_with_spin_orbit_eV_per_atom": -0.783, "band_gap_with_spin_orbit_eV": 0.3, "dimensions_of_bonding": 3, "is_polar": false, "nearest_neighbours_Å": {"Cm–Po": 3.22, "Tl–Po": 3.48}, "neighbours": {"Cm": "6 Po at 3.22 Å [octahedron]", "Tl": "6 Po at 3.48 Å [octahedron, angles 82 to 98°]", "Po": "3 Cm at 3.22 Å and 3 Tl at 3.48 Å"}, "lowest_mixture_of_other_formulas": [{"formula": "Cm2Po3", "space_group": "Pnma", "share_of_atoms": 0.556, "formation_energy_eV_per_atom": -1.22, "structure_is_by_analogy": true}, {"formula": "CmTl9Po6", "space_group": "I4/m", "share_of_atoms": 0.444, "formation_energy_eV_per_atom": -0.436, "structure_is_by_analogy": true}], "energy_above_that_mixture_meV_per_atom": -37}, "notes_on_the_results": {"notes": ["The formation energy is relative to antiferromagnetic distorted double hcp Cm, hcp Tl and simple cubic Po.", "The relaxed crystal is itself among the listed phases, one built by analogy with a form of TlSmTe₂.", "Polonium and curium have no stable isotopes, so this crystal is radioactive."]}, "run_times": {"relaxation_and_ground_state": ["r²SCAN+rVV10 single point, 8 runs (spin-polarised): from 24 s (4 atoms, 98 k-points, light settings) to 77 s (4 atoms, 256 k-points) on 4 vCPUs (Intel Xeon), summing to 5.6 min.", "r²SCAN+rVV10 relaxation, 3 runs (spin-polarised): from 46 s (4 atoms, 256 k-points, 4 steps) to 2.8 min (8 atoms, 128 k-points, 6 steps) on 16 vCPUs (Intel Xeon), summing to 4.9 min.", "r²SCAN+rVV10 single point with band energies, 3 runs (8 atoms, spin-polarised): from 34 s (128 k-points, bands at 16 k-points) to 67 s (128 k-points, bands at 141 k-points) on 16 vCPUs (Intel Xeon), summing to 2.4 min.", "r²SCAN+rVV10+SOC single point with band energies, 2 runs (8 atoms, 48 k-points): 2.9 min (bands at 13 k-points) and 4.4 min (with a search for the band edges over many further k-points) on 16 vCPUs.", "Together these used 4.3 vCPU-hours."]}}